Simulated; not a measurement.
{"formula": "Mg2HfZr4", "space_group": "Cmmm", "property": "relaxed structure and formation energy", "method": {"name": "r²SCAN", "program": "dft", "known_error": "On alloys and other crystals with few anions or none in our tests, it missed measured formation enthalpies by 0.05 eV per atom and volumes by 1.5% on average. Its competing phases and elements may have used any of our builds. Put on one zero, their energies agreed within 0.13 meV per atom in nine of ten, but about one magnetic run in fifty ended in another state."}, "notes": ["A learned potential took the relaxation's first steps, and DFT finished it. No distortion of lower symmetry was looked for, except any that an order of spins or orbitals brings, so the crystal may be unstable against one.", "The values with spin–orbit coupling rest on a further run, with no atom moved. All the others leave it out.", "The hull is built from a list of measured and predicted phases of these elements, in the same method. Most of those were relaxed by a learned potential and then loosely by DFT, which in a few left the potential's cell as it was.", "In our tests the cohesive energies of 22 transition metals missed by 0.4 eV per atom on average, and a compound carries its elements' errors in proportion.", "The states at the Fermi level are averaged over about 0.1 eV.", "A label such as Zr1 counts that element's sites, in the structure's order.", "The formation energy is relative to hcp Mg, hcp Hf and ω-Zr (lower in r²SCAN than its usual form).", "Our list of phases has no other structure of this formula, so none was compared."], "values": {"formation_energy_eV_per_atom": 0.073, "energy_above_hull_meV_per_atom": 99, "cohesive_energy_eV_per_atom": 4.58, "band_gap_eV": 0.0, "states_at_fermi_level_per_eV_per_atom": 1.0, "unenhanced_sommerfeld_coefficient_mJ_per_K2_per_mol_of_atoms": 2.37, "density_g_per_cm3": 5.97, "volume_Å3_per_atom": 23.51, "magnetic_order": "none", "formation_energy_with_spin_orbit_eV_per_atom": 0.071, "band_gap_with_spin_orbit_eV": 0.0, "states_at_fermi_level_with_spin_orbit_per_eV_per_atom": 1.0, "dimensions_of_bonding": 3, "is_polar": false, "nearest_neighbours_Å": {"Hf–Hf": 3.12, "Mg–Mg": 3.12, "Zr–Zr": 3.12}, "neighbours": {"Mg": "6 Mg (2 at 3.12, 2 at 3.14 and 2 at 3.19 Å) and 4 Zr at 3.30 Å", "Hf": "4 Hf (2 at 3.12 and 2 at 3.14 Å) and 8 Zr at 3.18 Å [cuboctahedron]", "Zr1": "8 Zr (2 at 3.12, 2 at 3.14 and 4 at 3.19 Å) and 4 Hf at 3.18 Å [cuboctahedron]", "Zr2": "8 Zr (2 at 3.12, 2 at 3.14 and 4 at 3.19 Å) and 4 Mg at 3.30 Å [cuboctahedron]"}, "lowest_mixture_of_other_formulas": [{"formula": "MgZr", "space_group": "P4/nmm", "share_of_atoms": 0.571, "formation_energy_eV_per_atom": -0.023, "structure_is_from": "OQMD"}, {"formula": "HfZr2", "space_group": "P6/mmm", "share_of_atoms": 0.429, "formation_energy_eV_per_atom": -0.03, "structure_is_from": "OQMD"}], "energy_above_that_mixture_meV_per_atom": 99}, "structure": {"cell": {"a": 3.137, "b": 33.626, "c": 3.119}, "sites": [["Mg", "4i", 0, 0.2087, 0], ["Hf", "2c", 0.5, 0, 0.5], ["Zr", "4i", 0, 0.0678, 0], ["Zr", "4j", 0, 0.3639, 0.5]], "relaxed_in": "r²SCAN", "before_relaxation": {"source": "a calculated one from the Alexandria database", "space_group": "Cmmm", "cell": {"a": 3.127, "b": 33.657, "c": 3.124}, "sites": [["Mg", "4i", 0, 0.2088, 0], ["Hf", "2c", 0.5, 0, 0.5], ["Zr", "4i", 0, 0.0677, 0], ["Zr", "4j", 0, 0.3638, 0.5]]}}, "notes_on_the_results": {"notes": ["No lower state came from starting with parallel or opposed spins. The first, coarse run had moments, which died in the relaxation."]}, "run_times": {"relaxation_and_ground_state": ["The learned potential PET-MAD, first guess at the structure, which DFT may not use (7 atoms): 14 s on 4 vCPUs (AMD EPYC).", "r²SCAN single point, 15 runs (7 atoms): from 8 s (308 k-points, light settings) to 26 s (484 k-points) on 4 vCPUs (AMD EPYC), summing to 4.6 min.", "r²SCAN single point, 5 runs (14 atoms, spin-polarised, light settings): from 8 s (120 k-points) to 29 s (162 k-points) on 16 vCPUs (AMD EPYC), summing to 82 s.", "r²SCAN relaxation, 2 runs (7 atoms, 240 k-points, spin-polarised, 5 steps): 21 to 23 s each on 16 vCPUs (AMD EPYC).", "r²SCAN single point with band energies (7 atoms, 280 k-points, bands at 263 k-points): 13 s on 16 vCPUs (AMD EPYC).", "r²SCAN single point with density of states (7 atoms, 108 k-points, 864-point k-mesh for the density of states): 13 s on 4 vCPUs (AMD EPYC).", "r²SCAN+SOC single point with density of states (7 atoms, 108 k-points, 864-point k-mesh for the density of states): 70 s on 16 vCPUs (Intel Xeon).", "Together these used 76 vCPU-minutes."]}}